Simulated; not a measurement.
{"formula": "ZnMnIn2O6", "space_group": "R3", "property": "refractive index and optical absorption", "method": {"name": "r²SCAN+U by independent particles, moved to HSE06's gap, without excitons, local fields, phonons or spin–orbit coupling", "program": "dft", "known_error": "We have no test on magnets, and in our tests on 54 other crystals with direct gaps over 1.2 eV, it missed the refractive index measured below the gap by 3% on average."}, "notes": ["In a magnet one shift for all transitions is crude, and those within an ion's own shell, which colour many such crystals, are missing.", "Spin–orbit coupling, which is left out, may change the gap and this spectrum.", "The onsets share the error of HSE06's gap. In our tests on 44 magnetic insulators of 3d metals, HSE06 missed the measured gap, mostly an edge of absorption, by 0.7 eV on average, and was usually too wide.", "Coordinates of k are in the reciprocal axes of the conventional cell.", "The remaining notes are on the crystal's structure and ground state.", "In our tests on oxides, the gap in r²SCAN with a U missed measured ones by 0.5 eV on average, and was about as often too wide as too narrow.", "r²SCAN+U can choose the wrong magnetic order, or give one to a crystal that really has none."], "values": {"refractive_index_at_long_wavelengths": 2.24, "electronic_permittivity": 5.0, "refractive_index_at_589_nm": 2.34, "refractive_index_at_589_nm_by_polarisation": {"across c": 2.36, "along c": 2.32}, "birefringence_at_long_wavelengths": 0.038, "birefringence_at_589_nm": 0.038, "abbe_number": 14, "onset_of_direct_absorption_at_1_per_μm_eV": 3.49, "onset_above_band_gap_eV": 0.16, "onset_of_direct_absorption_at_10_per_μm_eV": 3.69, "direct_absorption_at_589_nm_per_μm": 0, "efficiency_of_an_ideal_solar_cell_0.5_μm_thick_by_direct_absorption_percent": 1.2}, "structure": {"cell": {"a": 5.267, "c": 13.866}, "sites": [["Zn", "3a", 0, 0, 0], ["Mn", "3a", 0, 0, 0.4836], ["In", "3a", 0, 0, 0.2723], ["In", "3a", 0, 0, 0.7801], ["O", "9b", 0.0036, 0.6225, 0.2207], ["O", "9b", 0.0599, 0.3712, 0.0605]], "relaxed_in": "r²SCAN+U (U = 1.7 eV on Mn)", "starting_structure": "a calculated one from the Alexandria database"}, "ground_state": {"method": "r²SCAN+U", "program": "dft", "energy_above_hull_meV_per_atom": 50, "magnetic_order": "ferromagnetic"}, "notes_on_the_results": {"notes": ["Every transition is moved up by 1.16 eV, which makes the least direct gap 3.49 eV, as in HSE06. The band gap in HSE06 is 3.33 eV, and without phonons nothing is absorbed between the two.", "The transition across r²SCAN+U's least direct gap, at a point near k = (0.24, 0.18, 0.8), is weak: its Kane energy 2|p|²/m is 0.20 eV, as a mean over polarisations (0.28 across c and 0.03 along c). The first transition at that point whose mean Kane energy is 1 eV or more lies 1.68 eV higher.", "The polarisations' onsets lie close together: their spread, from where one reaches 1 per μm to where all do, is 0.03 eV.", "Up to 10 eV, the mean ε₂, smoothed, has a peak of 5.8 at 5.4 eV."]}, "run_times": {"this_property": ["HSE06 single point with band energies (10 atoms, 4×4×4 k-mesh, bands at 4 k-points, spin-polarised): 33 s on 16 vCPUs (AMD EPYC).", "r²SCAN+U single point with independent-particle optics, 2 runs (10 atoms, 8×8×8 k-mesh, spin-polarised): 46 s (1 k-point for the optics, 20 empty bands) and 4.9 min (32 empty bands) on 16 vCPUs (AMD EPYC).", "Together these used 99 vCPU-minutes."]}}